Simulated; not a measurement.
{"formula": "YNiC2", "space_group": "Amm2", "property": "relaxed structure and ground state", "method": {"name": "PBE+D3", "program": "dft", "in_general": "The crystal is relaxed with density functional theory in a plane-wave PAW code, using PBE+D3, with spin. That is PBE, a GGA functional, with the D3(BJ) correction for dispersion forces. DFT starts from a learned potential's guess (PET-MAD or PET-OMat) where that lies near the starting structure, and from the starting structure too where the guess goes far. A few collinear magnetic orders are tried wherever a moment survives, and the relaxation keeps the starting symmetry unless such an order lowers it. All this is at 0 K, for perfectly ordered crystals, without zero-point energy, spin–orbit coupling or a Hubbard U."}, "values": {"volume_Å3_per_atom": 11.91, "density_g_per_cm3": 5.98, "formation_energy_eV_per_atom": -0.376, "band_gap_eV": 0.0, "magnetic_order": "none"}, "structure": {"cell": {"a": 3.556, "b": 4.492, "c": 5.967}, "sites": [["Y", "2a", 0, 0, 0], ["Ni", "2b", 0.5, 0, 0.389], ["C", "4e", 0.5, 0.1525, 0.6998]], "relaxed_in": "PBE+D3", "starting_structure": "a calculated one from the Materials Project", "before_relaxation": {"space_group": "Amm2", "cell": {"a": 3.611, "b": 4.486, "c": 5.982}, "sites": [["Y", "2a", 0, 0, 0], ["Ni", "2b", 0.5, 0, 0.3897], ["C", "4e", 0.5, 0.1526, 0.6999]]}}, "notes_on_the_results": {"notes": ["Relaxed YNiC₂: space group Amm2, 4 atoms in the primitive cell, 11.91 Å³ per atom, 5.98 g/cm³", "Neighbours: Y has 8 C (4 at 2.62 and 4 at 2.65 Å) and 6 Ni (2 at 2.92 and 4 at 2.94 Å). Ni has 4 C (2 at 1.93 and 2 at 1.98 Å) and 6 Y (2 at 2.92 and 4 at 2.94 Å). C has 1 C at 1.37 Å, 2 Ni at 1.93 and 1.98 Å and 4 Y (2 at 2.62 and 2 at 2.65 Å). The shortest Y–Y distance is 3.56 Å and Ni–Ni 3.56 Å.", "Formation energy: −0.376 eV per atom, from hcp Y (space group P6_3/mmc), ferromagnetic fcc Ni (space group Fm-3m) and graphite (space group P6_3/mmc).", "Magnetism: no moments. No lower state came from starting with parallel spins.", "Band gap (PBE+D3): none, so it is a metal. The density of states at the Fermi level, averaged over about 0.1 eV, is 0.30 per eV per atom."]}, "run_times": {"this_calculation": ["PBE+D3 single point, 4 runs (4 atoms): from 4 s (180 k-points, spin-polarised) to 17 s (640 k-points, spin-polarised, light settings) on 4 vCPUs, summing to 31 s.", "PBE+D3 relaxation (4 atoms, 800 k-points, 6 steps): 18 s on 4 vCPUs (Intel Xeon).", "PBE+D3 relaxation (4 atoms, 4,500 k-points, 5 steps): 19 s on 16 vCPUs (Intel Xeon).", "PBE+D3 single point with band energies (4 atoms, 972 k-points, bands at 662 k-points): 11 s on 4 vCPUs (AMD EPYC).", "s-dftd3, D3 dispersion energies at several volumes (4 atoms): 1 s on 4 vCPUs (AMD EPYC).", "Together these used 9.1 vCPU-minutes."]}}